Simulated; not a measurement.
{"formula": "Ru5RhGa6", "space_group": "Immm", "property": "magnetic moments under pressure", "method": {"name": "r²SCAN, from cells of slightly less and more volume with the shape and atoms relaxed, at 0 K", "program": "dft", "known_error": "In our tests of r²SCAN on three strongly magnetic metals, the net moment's fall with pressure was within 12% of the measured one in two of them, but three times too small in YFe₂, and in 29 crystals whose d ln m/d ln V was 1 or more, another meta-GGA found no magnetic order in half, and typically differed by a factor of two in the rest."}, "caution": "The crystal's structure or ground state is in some doubt; see the notes after the results.", "structure": {"cell": {"a": 4.242, "b": 5.996, "c": 12.716}, "sites": [["Ru", "2a", 0, 0, 0], ["Ru", "4i", 0, 0, 0.3353], ["Ru", "4j", 0.5, 0, 0.1672], ["Rh", "2d", 0.5, 0, 0.5], ["Ga", "4h", 0, 0.2527, 0.5], ["Ga", "8l", 0, 0.2486, 0.1674]], "relaxed_in": "r²SCAN", "starting_structure": "a calculated one from the Alexandria database"}, "values": {"log_moment_slope_with_log_volume": null, "hydrostatic_bulk_modulus_GPa": 223}, "ground_state": {"method": "r²SCAN", "program": "dft", "energy_above_hull_meV_per_atom": 3, "magnetic_order": "ferromagnetic", "kind_of_order_is_decided_in_this_method": false}, "notes_on_the_results": {"notes": ["With 2% less and more volume (steps of 0.02 in ln V), and the shape and atoms relaxed, in the same magnetic order, the pressure changes by +4.68 and −4.26 GPa, which is a bulk modulus of 223 GPa. Each 1% of volume changes a by 0.33%, b by 0.33% and c by 0.34%.", "The moments are too weak for a slope, at 0.044 μB per atom. From the squeezed cell to the stretched one, the integral of the spin density's size is 0.033, 0.044 and 0.053 μB per atom.", "The remaining notes are on the crystal's structure and ground state.", "The magnetic order is undecided, since the lowest states are too close to rank with confidence. DFT often gives a metal weak moments that the real one lacks, so this one's may not be real."]}, "run_times": {"this_property": ["r²SCAN relaxation in a fixed cell, 6 runs (12 atoms, 540 k-points, spin-polarised): from 27 s to 89 s (both of those: 3 steps) on 16 vCPUs, summing to 5.0 min."]}}